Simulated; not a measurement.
{"formula": "Sm2Mn3Sb4S12", "space_group": "P-1", "property": "magnetic ordering temperature, exchange couplings and magnons", "method": {"name": "r²SCAN linear response, with a classical Monte Carlo", "program": "Our DFT code and UppASD 6.0.2"}, "notes": ["The spins are turned slightly, with all the electrons free to relax, and the energy is mapped on E = −Σ J e·e over pairs of unit vectors, so a positive J favours parallel spins.", "The magnons are from linear spin-wave theory without anisotropy.", "The Curie–Weiss temperature is much rougher than an ordering temperature, and can have the wrong sign where couplings compete.", "A coupling's neighbours are the number of such pairs that an atom of its first site has, on average.", "With the same couplings, quantum spins S would have mean-field and Curie–Weiss temperatures (S + 1)/S times as large as these classical ones.", "An element's sites are numbered as they come in the structure.", "The values leave out spin–orbit coupling.", "The remaining notes are on the crystal's structure and ground state.", "Sm is calculated as trivalent, with its 4f electrons held in the core, so their moment and levels are left out. Its PAW file is pslibrary's, regenerated with an added f projector that was set by agreement with VASP.", "Sm's empty 4f level may really lie below the conduction band, and narrow the gap.", "The ground state's values with spin–orbit coupling are our DFT code's without it, plus the changes that VASP finds in r²SCAN, since our DFT code can't add it with our PAW files that hold 4f electrons in the core.", "r²SCAN can choose the wrong magnetic order, or give one to a crystal that really has none."], "caution": "Some of these results are doubtful; see the notes after them.", "values": {"neel_temperature_without_4f_moments_K": 59, "mean_field_temperature_without_4f_moments_K": 188, "curie_weiss_temperature_without_4f_moments_K": -202, "model_keeps_the_order": true, "magnon_bandwidth_meV": 20, "fastest_magnon_speed_km_per_s": 7.7, "slowest_magnon_speed_km_per_s": 0.99, "mean_spins_with_what_they_induce_μB": {"Mn1": 4.95, "Mn2": 4.93}, "chief_couplings": [{"pair": "Mn2–Mn2", "distance_Å": 3.29, "neighbours": 1, "spins": "opposed", "J_meV": -31.5}, {"pair": "Mn2–Mn2", "distance_Å": 3.56, "neighbours": 1, "spins": "parallel", "J_meV": -4.4}, {"pair": "Mn2–Mn2", "distance_Å": 3.88, "neighbours": 2, "spins": "opposed", "J_meV": -8.5}, {"pair": "Mn2–Mn2", "distance_Å": 10.28, "neighbours": 1, "spins": "opposed", "J_meV": -0.15}, {"pair": "Mn1–Mn1", "distance_Å": 3.88, "neighbours": 2, "spins": "opposed", "J_meV": -4.5}, {"pair": "Mn1–Mn2", "distance_Å": 4.6, "neighbours": 2, "spins": "opposed", "J_meV": -9.2}]}, "structure": {"cell": {"a": 3.877, "b": 10.202, "c": 12.133, "alpha": 93.6, "beta": 98.51, "gamma": 100.7}, "sites": [["Sm", "2i", 0.1135, 0.3455, 0.8622], ["Mn", "1a", 0, 0, 0], ["Mn", "2i", 0.2229, 0.9937, 0.3822], ["Sb", "2i", 0.2829, 0.7349, 0.8201], ["Sb", "2i", 0.493, 0.3351, 0.5523], ["S", "2i", 0.0832, 0.4712, 0.6526], ["S", "2i", 0.1373, 0.0857, 0.1964], ["S", "2i", 0.187, 0.862, 0.544], ["S", "2i", 0.2677, 0.443, 0.1018], ["S", "2i", 0.4174, 0.8187, 0.024], ["S", "2i", 0.478, 0.1967, 0.7123]], "relaxed_in": "r²SCAN", "starting_structure": "a measured one from the Crystallography Open Database"}, "ground_state": {"method": "r²SCAN", "program": "our DFT code", "energy_above_hull_meV_per_atom": 13, "magnetic_order_without_4f_moments": "antiferromagnetic"}, "notes_on_the_results": {"notes": ["In this calculation it is an insulator. The 4f spins of Sm are left out, since those electrons are held in the core. So these results are for the other spins alone. In the real crystal the 4f spins couple to those, which can change the order, its temperature and its magnons, most where the other spins' own couplings are weak.", "All of one atom's couplings add up to: Mn1 +26.9, Mn2 +53.4 meV. In such a sum each counts as positive where it favours this order. The model fades them out between 7 and 14 Å, and each sum is of the faded ones, though the chief couplings are given whole. In the model, parallel spins lie 48 meV per spin above this order, with the structure held.", "In the model this order is stable against every small turn, so no spiral, canting or other order lies lower.", "In one direction its order has next to no stiffness, since its layers or chains are hardly coupled or since couplings cancel, and a lone layer or chain of such spins never quite orders. So the Monte Carlo's figure is only an estimate: the temperature at which the order spreads across the finite sample that was simulated, or across one of its layers. Whether and where the real crystal orders would depend on its anisotropy and on quantum fluctuations, which are left out.", "The response is on a k-mesh of 24 points, with a smearing of 0.05 eV.", "For Cr, Mn, Fe and Ni, r²SCAN's couplings are usually too strong (judging by Alaei et al., arXiv:2504.15764). Classical spins order too low, which partly hides that in the temperature.", "The remaining notes are on the crystal's structure and ground state.", "The crystal's relaxation began in space group C2/m with 21 atoms in the primitive cell, and didn't keep that symmetry.", "Without a U, the gap in r²SCAN of a compound with moments on an open d shell can be several times too narrow."]}, "run_times": {"this_property": ["Our DFT code, r²SCAN single point (42 atoms, 24 k-points, spin-polarised, light settings): 23 s on 16 vCPUs (AMD EPYC).", "Our DFT code, r²SCAN single point with exchange couplings (42 atoms, 24 k-points, spin-polarised): 13 min on 16 vCPUs (Intel Xeon).", "UppASD, classical Heisenberg Monte Carlo temperature scan with the model's ground state and spin waves (6 spins and 236 couplings per cell, supercells of some thousands of spins): 8.2 min on 2 vCPUs (AMD EPYC).", "Together these used 3.7 vCPU-hours."]}}